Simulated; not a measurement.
{"formula": "CeZn3As3", "space_group": "Ama2", "property": "magnetic ground state among collinear orders", "method": {"name": "r²SCAN", "program": "dft", "known_error": "On compounds of Ce, Yb and the actinides in our tests, it told rightly whether a magnet has a net moment or is an antiferromagnet in 29 of 41, and gave moments to 30 of 43 that have no magnetic order. Its competing phases and elements may have used any of our builds. Put on one zero, their energies agreed within 0.13 meV per atom in nine of ten, but about one magnetic run in fifty ended in another state."}, "notes": ["The moments are spins alone, and a site's is that within a sphere whose radius is about 0.4 of its atom's shortest bond.", "r²SCAN leaves the 4f electron of trivalent Ce at the Fermi level, which can make an insulator a metal. A partly filled 4f shell has several states in r²SCAN, and a calculation can end in one that is up to 0.1 eV per atom above the lowest.", "In our tests on intermetallic compounds and pnictides of trivalent Ce, HSE06 narrowed the gap in over a third, and widened it in most others. So the gap in r²SCAN can be too wide as well as too narrow.", "The nearest spins form triangles, whose three spins can't all be opposed. So a non-collinear order, which this search leaves out, may be lower.", "The moment on Ce is the spin alone, without the orbital moment, which opposes the spin and is usually larger."], "caution": "Some of these results are doubtful; see the notes after them.", "values": {"magnetic_order": "antiferromagnetic", "kind_of_order_is_decided_in_this_method": false, "net_moment_μB_per_formula_unit": 0.0, "site_moments_μB": {"Ce": [1.01, -1.01]}, "list_of_orders": [{"order": "spins opposed in 2/3 of the Ce–Ce pairs at 4.17 Å, half at 7.22 Å, none at 7.23 Å and none at 10.25 Å", "energy_meV_per_magnetic_atom": -1.3}, {"order": "the ground state's order (spins opposed in 2/3 of the Ce–Ce pairs at 4.17 Å, all at 7.22 Å, none at 7.23 Å and none at 10.25 Å)", "energy_meV_per_magnetic_atom": -1.0}, {"order": "spins opposed in 2/3 of the Ce–Ce pairs at 4.17 Å, all at 7.22 Å, none at 7.23 Å and half at 10.25 Å", "energy_meV_per_magnetic_atom": -1.0}, {"order": "spins opposed in 2/3 of the Ce–Ce pairs at 4.17 Å, half at 7.22 Å, all at 7.23 Å and half at 10.25 Å", "energy_meV_per_magnetic_atom": -0.9}, {"order": "parallel spins", "energy_meV_per_magnetic_atom": 0}]}, "structure": {"cell": {"a": 20.51, "b": 7.232, "c": 4.162}, "sites": [["Ce", "4a", 0, 0, 0], ["Zn", "4b", 0.25, 0.1947, 0.4159], ["Zn", "8c", 0.1306, 0.3318, 0.0058], ["As", "4b", 0.25, 0.3635, 0.9107], ["As", "8c", 0.0884, 0.166, 0.5026]], "relaxed_in": "r²SCAN", "starting_structure": "a calculated one, made by putting other elements into a structure from the Materials Project or the Crystallography Open Database and relaxing it with the learned potential PET-OMat"}, "ground_state": {"method": "r²SCAN", "program": "dft", "energy_above_hull_meV_per_atom": 0}, "notes_on_the_results": {"notes": ["By their coarse meshes of k-points, the list's energies can be several meV off.", "The magnetic order is undecided, since the lowest states are too close to rank with confidence. One of them has a net moment of 1.0 μB per formula unit, and the values are for another. Spins are opposed in 2/3 of the Ce–Ce pairs at 4.17 Å. The spins form alternating (010) layers, 3.6 Å apart.", "No state is clearly lower than this one, of those found from 11 collinear starts. The list's distances and energies, per Ce, are from rougher runs with fewer k-points, on the structure relaxed from parallel spins. With the full k-points, and relaxed only where that promised a gain, this state lies 0.9 meV per Ce below parallel spins. Relaxing this order promised next to no gain, so its structure is the one to which the parallel start relaxed. The gap depends on the order: in r²SCAN and on the same k-points, another state, with a net moment of 1.0 μB per formula unit, has a gap that is 0.08 eV narrower. The list leaves out further states, from −0.9 up."]}}